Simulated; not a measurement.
{"formula": "OsSe2", "space_group": "Pa-3", "property": "relaxed structure and ground state", "method": {"name": "PBEsol", "program": "VASP 6.6.1", "in_general": "The crystal is relaxed with density functional theory in VASP, a plane-wave PAW code, using PBEsol, a GGA functional, with spin. DFT starts from a learned potential's guess (PET-MAD or PET-OMat) where that lies near the starting structure, and from the starting structure too where the guess goes far. A few collinear magnetic orders are tried wherever a moment survives, and the relaxation keeps the starting symmetry unless such an order lowers it. All this is at 0 K, for perfectly ordered crystals, without zero-point energy, spin–orbit coupling, a Hubbard U or long-range dispersion forces. VASP gives the energies, forces and stresses, and our own optimiser moves the atoms and the cell, with the stress corrected for the finite cutoff."}, "structure": {"cell": {"a": 5.938}, "sites": [["Os", "4a", 0, 0, 0], ["Se", "8c", 0.3775, 0.3775, 0.3775]], "relaxed_in": "PBEsol", "starting_structure": "a measured one from the Crystallography Open Database", "before_relaxation": {"space_group": "Pa-3", "cell": {"a": 5.946}, "sites": [["Os", "4a", 0, 0, 0], ["Se", "8c", 0.382, 0.382, 0.382]]}}, "values": {"volume_Å3_per_atom": 17.45, "density_g_per_cm3": 11.05, "formation_energy_eV_per_atom": -0.241, "band_gap_eV": 0.0, "magnetic_order": "none"}, "measured": ["Measured at an unlisted temperature: a = 5.946 Å (Stassen and Heyding, Canadian Journal of Chemistry, 1968; COD 9012407). The relaxed volume is 0.4% smaller. In the measured cell, the relaxed fractional coordinates put every atom within 0.05 Å of its measured place. One Se atom's nearest Se in the measured crystal lies at 2.43 Å, and in the relaxed one those two lie 2.52 Å apart. Either the calculation or the measurement may be at fault, since published coordinates are often much less sure than the cell."], "notes_on_the_results": {"notes": ["Relaxed OsSe₂: space group Pa-3, 12 atoms in the primitive cell, 17.45 Å³ per atom, 11.05 g/cm³", "Neighbours: Os has 6 Se at 2.47 Å [OsSe₆ octahedron, angles 85 to 95°]. Se has 3 Os at 2.47 Å and 1 Se at 2.52 Å.", "Formation energy: −0.241 eV per atom, from hcp Os (space group P6_3/mmc) and trigonal Se (space group P3_121).", "Magnetism: no moments. No lower state came from starting with parallel spins.", "Band gap (PBEsol): none, as the valence and conduction bands overlap, by at least 0.27 eV. The density of states at the Fermi level, averaged over about 0.1 eV, is 0.05 per eV per atom."]}, "run_times": {"this_calculation": ["VASP, PBEsol single point, 4 runs (12 atoms): from 16 s (3×3×3 k-mesh, spin-polarised, light settings) to 39 s (250 k-points) on 16 vCPUs, summing to 1.7 min.", "The learned potential PET-OMat, finite-difference Hessian to precondition DFT's relaxation (12 atoms): 12 s on 4 vCPUs (AMD EPYC).", "VASP, PBEsol relaxation (12 atoms, 5×5×5 k-mesh, 3 steps): 69 s on 16 vCPUs (Intel Xeon).", "VASP, PBEsol single point with band energies (12 atoms, 250 k-points, bands at 130 k-points): 67 s on 16 vCPUs (Intel Xeon).", "Together these used 65 vCPU-minutes."]}}